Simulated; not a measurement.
{"formula": "BaPd2Au", "space_group": "R-3m", "property": "plasma frequency and Fermi velocity", "method": {"name": "r²SCAN", "program": "The DFT code and BoltzTraP2 26.3.1", "known_error": "In our tests on 28 metals, its plasma frequencies missed the measured ones by 13% in the median and were mostly too high, most of all in the magnets Fe and FeSn, at 1.7 and 2.6 times the measured."}, "notes": ["BoltzTraP2 interpolated the bands from 208 irreducible k-points. The sums over the Fermi surface are at 300 K, without spin–orbit coupling. The plasma frequency is Drude's, unscreened. All electrons are taken to have one mean free path λ, which isn't calculated. Correlations that make electrons heavier are left out."], "structure": {"cell": {"a": 4.668, "c": 15.715}, "sites": [["Ba", "3a", 0, 0, 0], ["Pd", "6c", 0, 0, 0.189], ["Au", "3b", 0, 0, 0.5]], "relaxed_in": "r²SCAN", "starting_structure": "a calculated one from the Alexandria database"}, "values": {"plasma_frequency_eV": 5.22, "rms_fermi_velocity_1e5_m_per_s": 9.17, "resistivity_times_mean_free_path_1e-16_ohm_m2": 16.6, "lowest_plasma_frequency_eV": 2.53, "highest_plasma_frequency_eV": 6.14, "resistivity_times_mean_free_path_along_best_axis_1e-16_ohm_m2": 12.2, "resistivity_times_mean_free_path_along_worst_axis_1e-16_ohm_m2": 62.8}, "ground_state": {"method": "r²SCAN", "program": "dft", "energy_above_hull_meV_per_atom": 59, "magnetic_order": "none"}, "notes_on_the_results": {"notes": ["The plasma frequency is 6.14 eV in the ab plane and 2.53 along c, with a root mean square of 5.22. On their own k-mesh, these sums have 0.31 states per eV and atom at the Fermi level.", "The resistivity times λ is 12.2 × 10⁻¹⁶ Ω m² in the ab plane and 62.8 along c, with a harmonic mean of 16.6.", "The remaining notes are on the crystal's structure and ground state.", "The crystal lies 59 meV per atom above another structure of this formula, one built by analogy with a form of SrPd₂Au, in space group R-3m too but with its atoms arranged differently."]}, "run_times": {"this_property": ["r²SCAN single point with band energies, 3 runs (4 atoms, 675 k-points): from 19 s (bands at 80 k-points) to 33 s (bands at 320 k-points) on 4 vCPUs (Intel Xeon), summing to 80 s.", "BoltzTraP2, band interpolation and Boltzmann transport, 2 runs (4 atoms, 3 bands): 7 s (208 irreducible k-points) and 8 s (80 irreducible k-points) on 4 vCPUs (AMD EPYC).", "Together these used 6.3 vCPU-minutes."]}}